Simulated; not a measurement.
{"formula": "Zn3In2O6", "space_group": "R3m", "property": "band gap", "method": {"name": "HSE06, without phonons or spin–orbit coupling, but for the values that name the coupling", "program": "dft", "known_error": "In our tests on 31 oxides and halides of Zn, Cd, Ga, In, Ge, Sn or Sb, HSE06's gap was nearly always narrower than the measured one, by 0.55 eV on average."}, "caution": "The crystal's structure or ground state is in some doubt; see the notes after the results.", "values": {"band_gap_eV": 2.23, "gap_type": "direct", "valence_top_at": "Γ", "conduction_bottom_at": "Γ", "least_direct_gap_eV": 2.23, "band_gap_with_spin_orbit_eV": 2.21}, "measured": ["Measured on In2O3(ZnO)3 (lamellar, wurtzite-type ZnO slabs interspersed with InO3 lamella, R-3m): band gap 2.6 eV."], "structure": {"cell": {"a": 3.409, "c": 41.712}, "sites": [["Zn", "3a", 0, 0, 0], ["Zn", "3a", 0, 0, 0.1312], ["Zn", "3a", 0, 0, 0.5239], ["In", "3a", 0, 0, 0.2619], ["In", "3a", 0, 0, 0.3992], ["O", "3a", 0, 0, 0.0673], ["O", "3a", 0, 0, 0.1784], ["O", "3a", 0, 0, 0.3471], ["O", "3a", 0, 0, 0.452], ["O", "3a", 0, 0, 0.571], ["O", "3a", 0, 0, 0.9536]], "relaxed_in": "r²SCAN", "starting_structure": "a calculated one from the Alexandria database"}, "ground_state": {"method": "r²SCAN", "program": "dft", "energy_above_hull_meV_per_atom": 84, "band_gap_eV": 1.08, "magnetic_order": "none"}, "notes_on_the_results": {"notes": ["The gap with spin–orbit coupling is HSE06's, less the 0.02 eV that the coupling takes from the gap in r²SCAN on this structure.", "The remaining notes are on the crystal's structure and ground state.", "Another structure of this formula, one from the Materials Project in space group P2_1/m, lies 44 meV per atom below the crystal."]}, "run_times": {"this_property": ["HSE06 single point (11 atoms, 128 k-points): 17 s on 16 vCPUs (AMD EPYC).", "r²SCAN+SOC single point with band energies (11 atoms, 100 k-points, with a search for the band edges over many further k-points): 17 s on 16 vCPUs (AMD EPYC).", "Together these used 9.1 vCPU-minutes.", "Of these, the runs added for a study of the band edges with spin–orbit coupling (methods run: r²SCAN+SOC) used 4.5 vCPU-minutes.", "A calculation may also rest on runs that weren't added for it."]}}